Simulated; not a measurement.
{"formula": "Ni4RuZn5", "space_group": "Pmmm", "property": "orbital make-up of the electronic states", "method": {"name": "r²SCAN, with Löwdin's projections of the states", "program": "our DFT code", "known_error": "In our tests on 61 crystals, our DFT code and VASP agreed within 0.05 eV on a centre and 1 point on a share nine times in ten, but another choice of orbitals often changes a share by 10 to 60% of itself, and typically moves a centre by 0.1 eV, or by 0.3 for an early metal's d and 0.7 for a metal's p."}, "notes": ["Our DFT code projects the states on free atoms' orbitals, made orthogonal by Löwdin's method, and our own script averages over energy, so counts and shares are approximate.", "A shell's centre is the mean energy of the middle 80% of its filled states, over all its element's atoms, and its marks are the means around their 10% and 90% points. Its count includes its share of the bonds, so a formally empty shell has one too.", "In our tests against measurement (in arXiv:1505.05245 and arXiv:2007.11150), r²SCAN put the d states of Zn and Cd 1.6 to 3.2 eV too high.", "Energies are from the Fermi level, and states are counted down to −12 eV, or −17 for Zn 3d. A shell may have gaps between its marks, so its centre is a mean and needn't be a level. Weight in a distant band can pull a mark far out, and the centre too.", "Densities of states are of both spins, and are converged to about 5%, except beside narrow peaks and in dips. Those at the Fermi level are averaged over about 0.1 eV, so beside a steep edge they take in its tail.", "The rest of the states lies in shells that aren't named, such as most elements' outer s, or in no orbital, as between the atoms. Most metals' empty p shells aren't projected on, so their neighbours' counts and shares take in part of that weight.", "The remaining notes are on the crystal's structure and ground state.", "r²SCAN can give a metal moments that are too large, or that the real one lacks, and can choose the wrong order."], "caution": "The crystal's structure or ground state is in some doubt; see the notes after the results.", "values": {"filled_shells": {"Ni 3d": {"electrons_per_atom": 9.1, "centre_eV": -1.74, "lower_mark_eV": -3.3, "upper_mark_eV": -0.9}, "Ru 4d": {"electrons_per_atom": 7.7, "centre_eV": -2.18, "lower_mark_eV": -5.2, "upper_mark_eV": -0.5}, "Zn 3d": {"electrons_per_atom": 10.0, "centre_eV": -7.33, "lower_mark_eV": -7.8, "upper_mark_eV": -6.6}}, "states_at_the_fermi_level_per_eV_per_atom": 0.37, "mean_states_per_eV_per_atom_in_ranges_from_the_fermi_level": {"−1.5 to 0 eV": 1.38, "−0.3 to 0 eV": 0.43, "0 to 0.3 eV": 0.38, "0 to 1.5 eV": 0.38}, "shares_at_the_fermi_level_percent": {"Ni 3d": 40, "Ru 4d": 28, "Zn 3d": 2, "the rest": 30}, "states_at_the_fermi_level_per_eV_per_atom_of_its_element": {"Ni 3d": 0.37, "Ru 4d": 1.04, "Zn 3d": 0.014}}, "structure": {"cell": {"a": 2.752, "b": 6.196, "c": 14.031}, "sites": [["Ni", "4u", 0, 0.2487, 0.21], ["Ni", "4u", 0, 0.2502, 0.4032], ["Ru", "2m", 0, 0.2532, 0], ["Zn", "1d", 0.5, 0, 0.5], ["Zn", "1h", 0.5, 0.5, 0.5], ["Zn", "2s", 0.5, 0, 0.1111], ["Zn", "2s", 0.5, 0, 0.306], ["Zn", "2t", 0.5, 0.5, 0.1132], ["Zn", "2t", 0.5, 0.5, 0.3057]], "relaxed_in": "r²SCAN", "starting_structure": "a calculated one from the Alexandria database"}, "ground_state": {"method": "r²SCAN", "program": "our DFT code", "energy_above_hull_meV_per_atom": 42, "magnetic_order": "antiferromagnetic", "kind_of_order_is_decided_in_this_method": false}, "notes_on_the_results": {"notes": ["Within 1.5 eV of the Fermi level the density of states, per eV and atom and averaged over about 0.1 eV, is highest (3.05) at −1.15 eV. It stays above half of that from −1.93 to −0.93 eV, which reaches beyond those 1.5 eV. Within 1.5 eV of the Fermi level it is lowest (0.28) at the upper end of that range.", "The remaining notes are on the crystal's structure and ground state.", "The crystal's relaxation began in space group P4/mmm with 10 atoms in the primitive cell, and didn't keep that symmetry.", "The magnetic order is undecided, since the lowest states are too close to rank with confidence.", "Against the structure on which the magnetic orders were first compared, the lowest one's relaxation strains the crystal by up to 7.0%.", "The ground state leaves out spin–orbit coupling, which is strong on Ru, and can change or remove the moments, and with them the order and any gap."]}, "run_times": {"this_property": ["Our DFT code, r²SCAN single point with density of states (40 atoms, 117 k-points, 864-point k-mesh for the density of states, spin-polarised): 10 min on 16 vCPUs (AMD EPYC)."]}}